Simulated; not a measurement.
{"formula": "LaTiO2N", "space_group": "Imma", "property": "orbital make-up of the electronic states", "method": {"name": "r²SCAN, with Löwdin's projections of the states", "program": "our DFT code", "known_error": "In our tests on 61 crystals, our DFT code and VASP agreed within 0.05 eV on a centre and 1 point on a share nine times in ten, but another choice of orbitals often changes a share by 10 to 60% of itself, and typically moves a centre by 0.1 eV, or by 0.3 for an early metal's d and 0.7 for a metal's p."}, "notes": ["Our DFT code projects the states on free atoms' orbitals, made orthogonal by Löwdin's method, and our own script averages over energy, so counts and shares are approximate.", "A shell's centre is the mean energy of the middle 80% of its filled states, over all its element's atoms, and its marks are the means around their 10% and 90% points. Its count includes its share of the bonds, so a formally empty shell has one too.", "What a shell has below the lowest energy that is counted, as in the 2s bands of N, O and F, is left out, so its count can be short.", "Energies are from the valence-band top, and states are counted down to −12 eV. A shell may have gaps between its marks, so its centre is a mean and needn't be a level. Weight in a distant band can pull a mark far out, and the centre too.", "The shares of the highest filled and the lowest empty state are means over any states that are degenerate with them. Those within 0.3 eV can differ, since a flatter band nearby can outweigh that state.", "The rest of the states lies in shells that aren't named, such as most elements' outer s, or in no orbital, as between the atoms. Most metals' empty p shells aren't projected on, so their neighbours' counts and shares take in part of that weight.", "The d shell of La is wide enough to take in part of the neighbours' states, so its weight in the filled states can be too high.", "The f shell of La is empty in the free atom, so its count is mixed in from other states, and its weight in the filled states depends much on the projection.", "r²SCAN puts the empty f levels of La too low, so their share of the lowest empty states can be too high.", "The remaining notes are on the crystal's structure and ground state.", "The gap in r²SCAN is typically 20 to 30% too narrow, by our tests."], "structure": {"cell": {"a": 5.519, "b": 7.952, "c": 5.571}, "sites": [["La", "4e", 0, 0.25, 0.4988], ["Ti", "4a", 0, 0, 0], ["O", "8g", 0.25, 0.0335, 0.25], ["N", "4e", 0, 0.25, 0.9359]], "relaxed_in": "r²SCAN", "starting_structure": "a calculated one from the Materials Project"}, "values": {"filled_shells": {"La 5d": {"electrons_per_atom": 1.2, "centre_eV": -3.3, "lower_mark_eV": -5.1, "upper_mark_eV": -0.9}, "La 4f": {"electrons_per_atom": 0.2, "centre_eV": -2.12, "lower_mark_eV": -4.5, "upper_mark_eV": -0.5}, "Ti 3d": {"electrons_per_atom": 2.0, "centre_eV": -3.77, "lower_mark_eV": -5.5, "upper_mark_eV": -1.1}, "O 2p": {"electrons_per_atom": 4.9, "centre_eV": -3.96, "lower_mark_eV": -5.4, "upper_mark_eV": -2.0}, "N 2p": {"electrons_per_atom": 4.1, "centre_eV": -1.53, "lower_mark_eV": -3.9, "upper_mark_eV": -0.5}}, "shares_within_0.3_eV_of_the_valence_band_top_percent": {"N 2p": 71, "O 2p": 16, "Ti 3d": 5, "La 5d": 3, "La 4f": 2, "the rest": 3}, "shares_within_0.3_eV_of_the_conduction_band_bottom_percent": {"Ti 3d": 88, "La 5d": 4, "La 4f": 3, "O 2p": 3, "N 2p": 2, "the rest": 1}, "shares_of_the_highest_filled_state_percent": {"N 2p": 72, "O 2p": 18, "La 5d": 6, "the rest": 3}, "shares_of_the_lowest_empty_state_percent": {"Ti 3d": 87, "La 5d": 6, "N 2p": 3, "O 2p": 2, "La 4f": 1, "the rest": 1}}, "ground_state": {"method": "r²SCAN", "program": "our DFT code", "energy_above_hull_meV_per_atom": 51, "magnetic_order": "none"}, "notes_on_the_results": {"notes": ["The remaining notes are on the crystal's structure and ground state.", "The crystal lies 51 meV per atom above another structure of this formula, one from the Materials Project in space group I2_12_12_1."]}, "run_times": {"this_property": ["Our DFT code, r²SCAN single point with density of states (10 atoms, 7×7×7 k-mesh, 14×14×14 k-mesh for the density of states): 25 s on 16 vCPUs (Intel Xeon)."]}}